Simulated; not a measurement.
{"formula": "YPdGa2Al", "space_group": "I-4m2", "property": "plasma frequency and Fermi velocity", "method": {"name": "r²SCAN", "program": "The DFT code and BoltzTraP2 26.3.1", "known_error": "In our tests on 28 metals, its plasma frequencies missed the measured ones by 13% in the median and were mostly too high, most of all in the magnets Fe and FeSn, at 1.7 and 2.6 times the measured."}, "notes": ["BoltzTraP2 interpolated the bands from 525 irreducible k-points. The sums over the Fermi surface are at 300 K, without spin–orbit coupling. The plasma frequency is Drude's, unscreened. All electrons are taken to have one mean free path λ, which isn't calculated. Correlations that make electrons heavier are left out."], "structure": {"cell": {"a": 4.04, "c": 11.096}, "sites": [["Y", "2a", 0, 0, 0], ["Pd", "2c", 0, 0.5, 0.25], ["Ga", "4e", 0, 0, 0.3907], ["Al", "2d", 0, 0.5, 0.75]], "relaxed_in": "r²SCAN", "starting_structure": "a calculated one from the Alexandria database"}, "values": {"plasma_frequency_eV": 4.72, "rms_fermi_velocity_1e5_m_per_s": 6.3, "resistivity_times_mean_free_path_1e-16_ohm_m2": 15.0, "lowest_plasma_frequency_eV": 4.65, "highest_plasma_frequency_eV": 4.76, "resistivity_times_mean_free_path_along_best_axis_1e-16_ohm_m2": 13.4, "resistivity_times_mean_free_path_along_worst_axis_1e-16_ohm_m2": 15.9}, "ground_state": {"method": "r²SCAN", "program": "dft", "energy_above_hull_meV_per_atom": 77, "magnetic_order": "none"}, "notes_on_the_results": {"notes": ["The plasma frequency is 4.76 eV in the ab plane and 4.65 along c, with a root mean square of 4.72. On their own k-mesh, these sums have 0.39 states per eV and atom at the Fermi level.", "The resistivity times λ is 15.9 × 10⁻¹⁶ Ω m² in the ab plane and 13.4 along c, with a harmonic mean of 15.0."]}, "run_times": {"this_property": ["r²SCAN single point with band energies, 4 runs (5 atoms, 512 k-points): from 14 s (bands at 89 k-points) to 25 s (bands at 320 k-points) on 4 vCPUs (AMD EPYC), summing to 74 s.", "r²SCAN single point with band energies (5 atoms, 512 k-points, bands at 525 k-points): 10 s on 16 vCPUs (AMD EPYC).", "BoltzTraP2, band interpolation and Boltzmann transport, 3 runs (5 atoms, 4 bands): from 8 s (89 irreducible k-points) to 10 s (525 irreducible k-points) on 4 vCPUs (AMD EPYC), summing to 28 s.", "Together these used 9.5 vCPU-minutes."]}}